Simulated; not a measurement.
{"formula": "LiCaCeCl6", "space_group": "P-31c", "property": "Bader charges", "method": {"name": "r²SCAN+U (U = 1 eV on Ce), with Bader's analysis of the density", "program": "our DFT code", "known_error": "In our tests on over 100 crystals, our DFT code's and VASP's mean charges of an element differed by 0.01 e in the median, and by about 0.3 e at most, in perchlorates, where our DFT code's match a calculation with all the electrons."}, "notes": ["A Bader charge is not an oxidation state: in a salt it's usually smaller, and in an alloy it also counts how the atoms share the space.", "Our own script averages the atoms' charges, and gives any maximum of the density on a bond between two like atoms of a non-metal or metalloid to those atoms.", "The remaining notes are on the crystal's structure and ground state.", "In our tests on UO₂, CeO₂ and CeF₃, the gap in r²SCAN+U was about 1 to 3 eV too narrow (against the measured gaps in Chen and Kaltsoyannis, J. Phys. Chem. C 126, 11426, 2022; Lukens et al., Chemical Science, 2023; and Itoh et al., Journal of Luminescence, 2009).", "r²SCAN+U can choose the wrong magnetic order, or give one to a crystal that really has none."], "caution": "The crystal's structure or ground state is in some doubt; see the notes after the results.", "values": {"mean_charges_e": {"Li": 0.92, "Ca": 1.63, "Ce": 2.12, "Cl": -0.78}, "mean_basin_volumes_Å3": {"Li": 3.8, "Ca": 13.6, "Ce": 20.1, "Cl": 33.6}}, "structure": {"cell": {"a": 6.736, "c": 12.21}, "sites": [["Li", "2c", "1/3", "2/3", 0.25], ["Ca", "2b", 0, 0, 0], ["Ce", "2d", "2/3", "1/3", 0.25], ["Cl", "12i", 0.0199, 0.3486, 0.1273]], "relaxed_in": "r²SCAN+U (U = 1 eV on Ce)", "starting_structure": "a calculated one from the Alexandria database"}, "ground_state": {"method": "r²SCAN+U", "program": "our DFT code", "energy_above_hull_meV_per_atom": 44, "magnetic_order": "ferromagnetic", "kind_of_order_is_decided_in_this_method": false}, "notes_on_the_results": {"notes": ["The remaining notes are on the crystal's structure and ground state.", "The magnetic order is undecided, since the lowest states are too close to rank with confidence."]}, "run_times": {"this_property": ["Our DFT code, r²SCAN+U single point with Bader charges (18 atoms, 108 k-points, spin-polarised): 31 s on 16 vCPUs (Intel Xeon)."]}}